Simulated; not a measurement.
{"formula": "BeCN2", "space_group": "I-42d", "property": "point defect", "of": {"defect": "interstitial N"}, "method": {"name": "r²SCAN supercell at one k-point, searched from several starting structures in PBEsol, corrected for its size, and set against HSE06's band edges", "program": "VASP 6.6.1, with our DFT code for the band edges and the permittivity, and pydefect 0.10.1 for the correction", "known_error": "This sort of defect wasn't checked systematically, but donors' levels deeper than 0.1 eV were 0.4 eV from measured ones on average, and anion vacancies' 0.6 eV; formation energies were 0.5 eV off for Schottky and Frenkel pairs, nearly all in halides, and a like calculation of neutral oxygen vacancies was 0.8 eV off."}, "notes": ["Charges from +1 to −3 were calculated, in a supercell of 128 atoms whose images lie 10.9 Å apart. There, at one mean-value k-point, away from Γ, VASP relaxed 16 defect structures with PBEsol, and then, with r²SCAN, the best at each charge that the defect held. A relaxation stops, often at its first step in the second functional, once it is predicted to gain under 4 meV more in the first or 8 meV in the second, and that gain is counted. One that runs out of steps may have up to 50 meV left. The size correction (after Kumagai and Oba) uses a static permittivity of 5.3 to 9.0 by axis.", "The remaining notes are on the crystal's structure and ground state.", "The gap in r²SCAN is typically 20 to 30% too narrow, by our tests."], "caution": "Some of these results are doubtful; see the notes after them.", "values": {"host_band_gap_eV": 5.8, "stable_charges": null, "transition_levels": [{"charges": "+1/0", "above_valence_band_eV": 1.61, "below_conduction_band_eV": 4.2}, {"charges": "0/-1", "above_valence_band_eV": 2.0, "below_conduction_band_eV": 3.81}, {"charges": "-1/-2", "above_valence_band_eV": 4.22, "below_conduction_band_eV": 1.59}, {"charges": "-2/-3", "above_valence_band_eV": 5.5, "below_conduction_band_eV": 0.3}], "formation_energy_with_fermi_level_at_valence_band_top_eV": {"+1": 3.04, "0": 4.65, "-1": 6.64, "-2": 10.86, "-3": 16.36}, "formation_energy_with_fermi_level_in_mid_gap_eV": 3.74, "growth_for_these_energies": {"chemical_potentials_from_elements_at_0_K_eV": {"N": -0.08}, "in_equilibrium_with": ["elemental C", "solid Be₃N₂ from the Materials Project"]}, "unpaired_electrons": {"+1": 0, "0": 1, "-1": 0, "-2": 1, "-3": 0}, "capture_of_a_carrier": {"charge_before": 0, "captures": "electron", "zero_phonon_line_eV": 3.81, "relaxation_energy_eV": 1.35, "mean_phonon_energy_meV": 109, "huang_rhys_factor": 12.3, "classical_barrier_to_nonradiative_capture_eV": 1.13, "emission_peak_if_radiative_eV": 2.46, "emission_width_at_300_K_eV": 0.92}}, "structure": {"cell": {"a": 7.723, "c": 5.052}, "sites": [["Be", "8d", 0.0525, 0.25, 0.125], ["C", "8d", 0.5625, 0.25, 0.125], ["N", "16e", 0.0708, 0.6977, 0.3977]], "relaxed_in": "r²SCAN", "starting_structure": "a guess, made by putting other elements into another crystal's structure, and relaxing or resizing it with learned potentials"}, "ground_state": {"method": "r²SCAN", "program": "our DFT code", "energy_above_hull_meV_per_atom": 61, "magnetic_order": "none"}, "notes_on_the_results": {"notes": ["Aligned by the mean electrostatic potential, HSE06's valence-band top lies 0.56 eV below r²SCAN's, and its conduction-band bottom 0.34 eV above r²SCAN's, whose gap is 4.90 eV with the supercell's settings. Unless it is said below, a deep level stays put while those edges move, so its depth changes by that edge's shift.", "At a charge of −3, it has 4 C at 1.61 Å. At a charge of −2, with one unpaired electron and 54% of the atoms' spin on one N, it has 2 C at 1.39 Å. At a charge of −1, it has 1 C at 1.29 Å and 1 Be at 1.64 Å. At a charge of 0, with one unpaired electron and 79% of the atoms' spin on two N, it has 1 C at 1.35 Å, 1 N at 1.45 Å and 1 Be at 1.80 Å. At a charge of +1, it has 1 N at 1.24 Å and 1 C at 1.32 Å, and one Be atom has moved 1.0 Å away from it.", "By these energies the crystal can't form from N₂ at 1000 K and 1 bar (−1.03 eV for N), so the growth that needs the least of that gas is taken, whether or not it is the best. From its element at 0 K, whatever else that would form, it costs 0.08 eV less.", "At a charge of 0 the defect can capture an electron from the conduction-band bottom, which frees 3.81 eV. The atoms then move, by 1.5 amu^½ Å in mass-weighted distance, and give 1.35 eV to phonons, so the emission peaks at 2.46 eV. Of that relaxation, 0.26 eV is the correction for the cell's size, mostly for the ions' polarisation beyond it. The motion and its forces are only those within the cell. By the forces that set off that motion, the phonons' mean energy is 109 meV, and so the Huang–Rhys factor is 12. That makes the band 0.90 eV wide at half its height in the cold, and 0.92 eV at 300 K. The two states' parabolas cross 1.1 eV up, which is the classical barrier to capture without light. Any error in HSE06's gap passes into these energies. Stiff modes rule the phonons' mean energy, so the Huang–Rhys factor is a lower bound. The electron is taken from its band's edge, though by this method it first traps itself in this crystal, by 1.07 eV, which would lower the zero-phonon line by as much. In our tests in GaN, this method's emission peaks were 0.15 to 0.9 eV too low.", "A separate search, for the crystal's doping limits, found this defect lower, with a formation energy at the valence-band top of 1.97 eV at a charge of +3 and 1.79 eV at +2. So which charges are stable isn't settled, nor is any level or energy that this undercuts.", "These numbers aren't settled, and are only for information. The charges that came out stable are +1, 0, −1, −2 and −3.", "With the Fermi level less than 0.37 eV below the conduction-band bottom its energy is below zero, so it would form until it had pushed the Fermi level back.", "The size correction reaches 2.3 eV, so the energy at a charge of −3 is less sure. The level (−2/−3) lies inside r²SCAN's own conduction band, and would leave the gap if it moved with that edge to HSE06's. By this method, the last electron at a charge of −3 is bound hardly more deeply, if at all, than one that traps itself in the perfect crystal, which gains 1.07 eV with its self-interaction avoided. So it may belong or pass to the host, and that charge may not be stable. Each charge's spin was chosen at a k-point that splits degenerate levels, and in PBEsol unless another came close there, so a higher one may be the true one. Only its likeliest places were calculated, so a lower one may have been missed. Only the nearest neighbours are listed, so longer bonds may be left out. HSE06 often makes so wide a gap too narrow, by a few tenths of an eV or, in the widest, by over 2 eV, so levels may lie further from one edge or both than is given, and one just inside the true gap may be missed. The edges' error also passes into the formation energies of charged states, and of those with a shallow or localised carrier.", "The remaining notes are on the crystal's structure and ground state.", "The crystal lies 61 meV per atom above another structure of this formula, one from our own calculations in space group Cmc2_1."]}, "run_times": {"this_property": ["Our DFT code, r²SCAN single point (16 atoms, 81 k-points): 6 s on 4 vCPUs (AMD EPYC).", "Our DFT code, HSE06 single point with band energies (16 atoms, 45 k-points, bands at 3 k-points): 34 s on 16 vCPUs (AMD EPYC).", "Our DFT code, r²SCAN single point with band energies (16 atoms, 6×6×6 k-mesh, bands at 4 k-points): 9 s on 4 vCPUs (AMD EPYC).", "Our DFT code, r²SCAN DFPT Γ-point phonons, permittivity and Born charges with their ground state (16 atoms, 81 k-points, further k-points of its own for the field's response): 21 s on 16 vCPUs (AMD EPYC).", "pydefect, finite-size charge corrections, 21 runs: 2 to 3 s each on 4 vCPUs (AMD EPYC), summing to 56 s.", "Its runs, timed or not, include those on the perfect crystal, and any on an element, but not those behind its hull of competing phases."]}}